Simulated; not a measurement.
{"property": "capture of carriers at a defect's level", "host": "monoclinic HfO₂", "formula": "HfO2", "space_group": "P2_1/c", "defect": "Ba on a site of Hf next to Nb on a site of Hf", "symbol": "Ba_Hf–Nb_Hf", "level": "(-2/-3)", "series": ["Capture at the levels of Ba_Hf–Nb_Hf in monoclinic HfO₂", "Capture at the (-2/-3) level of Ba_Hf in monoclinic HfO₂, alone and with a neighbouring defect", "Capture at the (-2/-3) level of Nb_Hf in monoclinic HfO₂, alone and with a neighbouring defect"], "method": "Every value is calculated by DFT, and not measured, in our plane-wave PAW DFT code. Each is under its method's name: the screened hybrid HSE06; DD-r²SCAN, which is r²SCAN with a share of 1/ε∞ = 0.22 of unscreened exact exchange; the middle-range hybrid HISS; or plain r²SCAN, whose gap is too narrow. The cell has 144 sites, on r²SCAN's lattice, with one mean-value k-point and smooth cutoffs centred on 510 eV (HSE06 and HISS) and 540 eV (DD-r²SCAN and r²SCAN). Each charge's start came from a search of many sites, shapes and spins in r²SCAN and HSE06, on an earlier build. HSE06 relaxed those starts. To find two states that a downhill path joins, one charge's structure is then given the other charge and relaxed. Each method relaxed both states at those spins, and followed each along the line through the minima, with closed shells kept unpolarised. Lower electronic states were searched for at both minima's structures, and not at the other points. The points take a looser SCF tolerance than the default, which moved a test's energy by under 0.2 meV. Where the carrier leaves its orbital on the defect, the difference of the two curves is extended as a straight line. Levels have Kumagai and Oba's correction (Phys. Rev. B 89, 195205), and count from that method's own band edges. The ions beyond the cell are added, as a second vibration that a point charge displaces, to the relaxation energies, Huang–Rhys factors, light, barriers and cross-sections. Cross-sections follow Alkauskas, Yan and Van de Walle (Phys. Rev. B 90, 075202), on each method's anharmonic curves. All take HSE06's electron–phonon coupling with the bands within 26 meV of the edge, uncorrected for the cell's charge, and a point charge's Sommerfeld factor at HSE06's harmonic mean mass. That analysis is by our own code. There is no spin–orbit coupling, dispersion term, vibrational entropy or narrowing of the gap by vibrations.", "lab_check": {"result": "This kind missed most of the marks that were set before it was compared with measurements. Only its levels passed. The figures are HSE06's, mostly for Si, Ge and GaN, and no gate oxide or silicon nitride was checked.", "levels": "Passed in HSE06 and DD-r²SCAN, and missed in the other two. 55 of 57 were found, and missed by 0.13 eV on average (10% of the gap), and by up to 0.67. DD-r²SCAN's missed by 0.13, HISS's by 0.18 and r²SCAN's by 0.28. Differences within a host missed by 0.14 eV, which is 90% of their mean size, though those over 0.2 eV had the right sign in 93% of pairs. The only three in oxides (Ga₂O₃ and ZnO) were all about 0.4 eV too shallow (34 to 71% of their depth). HSE06's gaps of GaN and AlN are 8% too narrow, and the other hybrids' 5 to 16% too wide. Oxides' gaps may be further off.", "relaxation_energies": "Missed. 20 were too large by 0.17 eV on average (53% of the measured mean), as an offset and not a factor, and the other hybrids' were larger still. In GaN about 0.07 eV of that comes from how the measured ones are defined. Changes within a host were good to 28%, and those over 0.1 eV had the right sign in 96% of pairs. Ten phonon energies were 37% too low, largely as they leave out the ions beyond the cell.", "light": "Missed. All 16 energies were too low, by 0.45 eV on average (17%; DD-r²SCAN's missed by 12% and HISS's by 11%) and by up to 1.3 in ZnO, though changes over 0.2 eV within a host all had the right sign. Ten widths in GaN were within 11% on average, but their order was unreliable.", "cross_sections": "Missed badly. 30 of 44 got a value. The 16 that release under three times their relaxation energy were off by a median factor of 10, and by up to 10⁵. The other 14 were off by a median factor of about 6,000, and by up to 10¹⁰ or more, nearly all too low, as were all 7 at attractive centres.", "barriers": "Missed. The cross-sections' own had a value for only 11, which missed by 0.02 eV on average, or as much as their size. Of the 16 classical barriers on the curves, 8 were under 0.1 eV, and the rest were 0.12 to 2.3 eV. So a high barrier or a small cross-section here doesn't show that the real capture is slow."}, "known_error": "A random sample, of 69 levels of 25 defects, was repeated in HSE06 in a cell about twice as large, at one k-point. In gaps over 2 eV the levels moved by 0.3% of the gap on average, the relaxation energies by 1.5% of their mean and the barriers by 5% of theirs. In narrower gaps those were 1.3%, 7% and 27%, the last mostly in a few cases. Cross-sections typically moved under twofold, but at worst by over 10⁵ (in Ge). By the later, fuller set of those repeats, about one in nine distances between the minima, and one in seven Huang–Rhys factors, moved by 10% or more. Searching 26 crossings in all coordinates changed their barriers by about 20% of their mean, and lowered 5 by over 0.1 eV. In a small cell, VASP's HSE06 repeated 172 sums of the two relaxation energies to 0.3% of their mean in the wider gaps, and to 0.5% in the narrower. In one more it ended in another electronic state, and was 55% higher. A barrier that rests on an extended curve is rough. Searching 61 defects again, with three times the random moves, found a lower state at 7 of their 183 stable charges (4%).", "definitions": "Q is the mass-weighted distance along the straight line from the higher charge's minimum (x = 0) to the lower's (x = 1). A charge's relaxation energy is its energy at the other's structure above its own minimum. Its phonon energy is from the cell's curvature along Q about that minimum, and its Huang–Rhys factor counts the phonons in its relaxation. A barrier on the curves is the least classical energy at which the two states meet, with the carrier at its band's edge. Tunnelling or a crossing off the line can make a real activation energy far lower, and a repulsive centre's field adds to it. Marcus's is (released − λ)²/4λ, for the mean relaxation energy λ, where the two are within twofold. A capture is inverted if it releases more than the final charge's relaxation energy. Light's energies are vertical ones, between the level and that band's edge. They're given where they lie in the gap and both charges keep the carrier on the defect, and don't show that it glows. A width is at half height, for a Gaussian. It takes one vibration along the line for all those in the cell, and so is narrower than they would give wherever soft and stiff ones both take part. A cross-section is for direct capture by many phonons alone, into one final structure, and is the coefficient over √(3kT/m), with the density-of-states mass. It leaves out capture through excited or hydrogen-like states, other vibrations, Auger capture and light, so a real one can be far larger. The carrier is taken to be in its band, though many oxides trap holes by themselves. A host's atom between the sites, with an empty site beside it, has sometimes just swung aside by about 1 Å, with its bonds whole. A small v is a vacancy.", "notes_with_values_in_HSE06_unless_they_name_another_method": ["In this host HSE06 traps a hole with no defect, about 0.11 eV from its band's edge. So a defect binds one only by as much as its level is deeper than that.", "Some of these results are doubtful; see the notes after them."], "band_gap_eV": {"HSE06": 5.72, "DD-r²SCAN": 6.58, "HISS": 6.58, "r²SCAN": 4.59}, "level_above_valence_band_eV": {"HSE06": 5.08, "DD-r²SCAN": 5.45, "HISS": 5.64, "r²SCAN": 4.28}, "distance_between_the_minima_u½Å": {"HSE06": 1.72, "DD-r²SCAN": 1.72, "HISS": 1.65, "r²SCAN": 1.78}, "longest_move_of_an_atom_Å": {"HSE06": 0.1, "DD-r²SCAN": 0.11, "HISS": 0.11, "r²SCAN": 0.11}, "part_of_each_relaxation_energy_from_ions_beyond_the_cell_eV": 0.28, "states": [{"charge": -2, "net_spin_μB": 1, "structure_in_HSE06": "One Ba lies on a 7-fold site of Hf, with 7 O at 2.35 to 2.58 Å. One Nb lies on a 7-fold site of Hf, with 7 O at 1.92 to 2.38 Å. Those two atoms are 3.33 Å apart.", "relaxation_energy_eV": {"HSE06": 0.93, "DD-r²SCAN": 0.98, "HISS": 1.02, "r²SCAN": 0.84}, "phonon_energy_meV": {"HSE06": 44, "DD-r²SCAN": 45, "HISS": 49, "r²SCAN": 39}, "Huang_Rhys_factor": {"HSE06": 18.0, "DD-r²SCAN": 19.0, "HISS": 18.0, "r²SCAN": 18.0}}, {"charge": -3, "net_spin_μB": 2, "structure_in_HSE06": "One Ba lies on a 7-fold site of Hf, with 7 O at 2.33 to 2.59 Å. One Nb lies on a 7-fold site of Hf, with 7 O at 2.03 to 2.35 Å. Those two atoms are 3.34 Å apart.", "relaxation_energy_eV": {"HSE06": 0.87, "DD-r²SCAN": 0.94, "HISS": 0.99, "r²SCAN": 0.75}, "phonon_energy_meV": {"HSE06": 41, "DD-r²SCAN": 43, "HISS": 46, "r²SCAN": 36}, "Huang_Rhys_factor": {"HSE06": 18.0, "DD-r²SCAN": 19.0, "HISS": 19.0, "r²SCAN": 16.0}}], "electron_capture": {"reaction": "Ba_Hf–Nb_Hf(-2) + e⁻ → Ba_Hf–Nb_Hf(-3)", "centre": "repulsive", "energy_released_eV": {"HSE06": 0.64, "DD-r²SCAN": 1.13, "HISS": 0.94, "r²SCAN": 0.31}, "barrier_on_the_curves_eV": {"HSE06": 0.02, "DD-r²SCAN": 0.01, "HISS": 0.0, "r²SCAN": 0.07}, "Marcus's_barrier_eV": {"HSE06": 0.02, "DD-r²SCAN": 0.01, "HISS": 0.0, "r²SCAN": 0.08}, "emitted_light_eV": {"DD-r²SCAN": 0.19}, "absorbed_light_that_frees_the_carrier_eV": {"HSE06": 1.57, "DD-r²SCAN": 2.11, "HISS": 1.95, "r²SCAN": 1.15}, "direct_multiphonon_cross_section_at_300_K_cm²": {"HSE06": 4.9e-19, "DD-r²SCAN": 7.5e-19, "HISS": 7.5e-19, "r²SCAN": 7.1e-20}, "its_range_among_the_hybrids_in_decades": 0.2, "in_HSE06": {"coupling_eV_per_u½Å": 0.026, "coupling_taken_at": "Ba_Hf–Nb_Hf(-3)", "Sommerfeld_factor_at_300_K": 0.00016, "coefficient_at_300_K_cm³_per_s": 4.6e-12, "cross_section_cm²": {"150 K": 3.7e-20, "450 K": 1.6e-18}, "its_activation_energy_near_300_K_eV": 0.08}}, "hole_capture": {"reaction": "Ba_Hf–Nb_Hf(-3) + h⁺ → Ba_Hf–Nb_Hf(-2)", "centre": "attractive", "energy_released_eV": {"HSE06": 5.08, "DD-r²SCAN": 5.45, "HISS": 5.64, "r²SCAN": 4.28}, "barrier_rests_on_an_extended_curve_in": "HSE06, DD-r²SCAN and r²SCAN", "barrier_on_the_curves_eV": {"HSE06": "over 2.5", "DD-r²SCAN": "over 2.5", "HISS": "over 2.5", "r²SCAN": "over 2.5"}, "Marcus's_barrier_eV": {"HSE06": "over 2.5", "DD-r²SCAN": "over 2.5", "HISS": "over 2.5", "r²SCAN": "over 2.5"}, "emitted_light_eV": {"HSE06": 4.15, "DD-r²SCAN": 4.47, "HISS": 4.62, "r²SCAN": 3.44}, "its_width_at_0_K_eV": {"HSE06": 0.53, "DD-r²SCAN": 0.54, "HISS": 0.56, "r²SCAN": 0.5}, "absorbed_light_that_frees_the_carrier_eV": {"DD-r²SCAN": 6.39}, "doubts_on_the_cross_section": "In HSE06 the capture releases over three times its relaxation energy, where one vibration gives far too little, and other routes usually take over. An attractive centre often captures much faster through its hydrogen-like states.", "direct_multiphonon_cross_section_at_300_K_cm²": {"HSE06": "under 1e-24", "DD-r²SCAN": "under 1e-24", "HISS": "under 1e-24", "r²SCAN": "under 1e-24"}, "in_HSE06": {"coupling_eV_per_u½Å": 0.008, "coupling_taken_at": "Ba_Hf–Nb_Hf(-2)", "Sommerfeld_factor_at_300_K": 45.0}}, "agreement_between_methods": {"the_level_lies": {"in the gap's upper half": "HSE06, DD-r²SCAN, HISS and r²SCAN"}, "the_lower_barrier_on_the_curves_is": {"the electron's": "HSE06, DD-r²SCAN, HISS and r²SCAN"}, "the_electron's_capture_is": {"not inverted": "HSE06, HISS and r²SCAN", "inverted": "DD-r²SCAN"}, "the_hole's_capture_is": {"inverted": "HSE06, DD-r²SCAN, HISS and r²SCAN"}, "range_of_λ_among_the_hybrids_as_percent_of_its_mean": 11}, "atoms_in_HSE06": {"orbital_that_takes_the_carrier": "By Löwdin's projections at x = 0.5 and one k-point, which can make like atoms differ, it has 69% on Nb1 (mostly d), and 2% on the half of the atoms that is furthest from the defect.", "bonds_and_near_distances_that_change_most_Å_from_-2_to_-3": ["O3–Nb1 2.052 → 2.171", "O1–Nb1 1.924 → 2.025", "O2–Nb1 1.984 → 2.080", "O13–Ba1 3.447 → 3.541", "Hf1–O1 1.990 → 1.920", "Hf2–O4 2.231 → 2.166"], "columns": "atom | place at x = 0, in Å from the defect's middle | move to x = 1, in Å | moments at x = 0 and 1, in μB | Bader charges likewise", "nearest_atoms": ["Ba1 | -1.21 0.13 -1.14 | 0.01 0.00 0.04 | 0.01 0.02 | 1.54 1.54", "Nb1 | 1.21 -0.13 1.14 | 0.09 0.02 -0.02 | 0.75 1.43 | 2.52 2.13", "O1 | 0.96 -0.66 -0.69 | 0.00 -0.04 -0.10 | 0.00 0.04 | -1.29 -1.33", "O2 | -0.45 0.96 1.14 | 0.00 0.07 -0.01 | 0.04 0.04 | -1.29 -1.32", "O3 | -0.01 -1.65 1.79 | -0.02 -0.04 0.00 | 0.03 0.05 | -1.34 -1.36", "O4 | 1.83 1.36 2.55 | 0.01 0.06 0.06 | 0.02 0.04 | -1.39 -1.40", "O5 | 2.27 -1.14 2.73 | 0.06 -0.03 0.03 | 0.02 0.04 | -1.39 -1.41", "O6 | 2.29 1.49 -0.06 | 0.01 0.03 -0.01 | 0.01 0.03 | -1.40 -1.40", "O7 | -0.14 2.15 -1.81 | 0.01 -0.01 -0.01 | 0.00 0.00 | -1.33 -1.33", "O8 | 3.02 -1.31 0.16 | 0.03 -0.01 -0.03 | 0.01 0.03 | -1.38 -1.39", "O9 | -2.19 -1.38 -2.72 | 0.01 0.00 0.01 | 0.00 0.00 | -1.39 -1.39", "O10 | -2.62 -1.44 0.22 | -0.01 -0.01 0.01 | 0.00 0.00 | -1.39 -1.39", "O11 | -2.56 1.47 -2.87 | 0.01 -0.01 0.01 | 0.00 0.00 | -1.40 -1.40", "O12 | -3.02 1.53 0.05 | -0.03 0.00 0.00 | 0.00 0.00 | -1.40 -1.40", "O13 | 0.81 -1.59 -3.34 | 0.03 -0.04 -0.06 | 0.00 0.00 | -1.38 -1.38", "Hf1 | 1.68 -2.33 -1.50 | -0.01 0.00 -0.01 | 0.01 0.03 | 2.75 2.72", "Hf2 | 0.71 2.90 3.72 | 0.00 -0.01 0.01 | 0.00 0.01 | 2.76 2.76"]}, "curves_in_HSE06": {"columns": "x | Q in u½Å | the cell's energy in eV above its own minimum, of Ba_Hf–Nb_Hf(-2) | of Ba_Hf–Nb_Hf(-3). Brackets mark a point that the curve leaves out, as one charge's electrons are changing their state there or before it, and a dash one that wasn't obtained.", "points": ["-1.88 | -3.23 | 2.580 | –", "-1.39 | -2.40 | 1.406 | –", "-0.93 | -1.60 | 0.609 | (1.713)", "-0.46 | -0.79 | 0.147 | (1.194)", "0.00 | 0.00 | 0.000 | 0.591", "0.25 | 0.43 | 0.042 | 0.335", "0.50 | 0.86 | 0.165 | 0.150", "0.75 | 1.29 | 0.365 | 0.038", "1.00 | 1.72 | 0.641 | 0.000", "1.48 | 2.56 | 1.377 | 0.139", "2.00 | 3.45 | 2.453 | 0.597", "2.54 | 4.38 | 3.855 | 1.396", "3.11 | 5.36 | (5.638) | 2.596"]}, "host_crystal": {"primitive_cell_Å": ["5.1136 0.0000 -0.0068", "0.0000 5.1816 0.0000", "-0.8647 0.0000 5.2237"], "supercell_matrix": [[-1, 2, -1], [1, 2, 1], [2, -1, -1]], "nearest_image_Å": 12.4, "means_over_directions_in_r²SCAN": {"optical_permittivity": 4.55, "static_permittivity": 17.6, "mean_longitudinal_optical_phonon_meV": 83}, "masses_of_one_band_and_valley_in_HSE06": {"electron": {"density_of_states": 1.6, "harmonic_mean": 1.3}, "hole": {"density_of_states": 3.1, "harmonic_mean": 2.7}}}, "notes_on_the_results": {"notes_with_values_in_HSE06_unless_they_name_another_method": ["In the search for starts this pair at -3 lay above its separated parts at every Fermi level, so there it isn't bound, and would last only while they can't move."]}, "run_times": ["HSE06 relaxation and search for lower electronic states in our DFT code, 3 runs (144 atoms): 42 to 48 s each on one H100.", "HSE06 in our DFT code: both charges' relaxations, the points of both curves, and the searches for lower electronic states (144 atoms): 336 s on one H100.", "HSE06 relaxation of the perfect supercell, and band edges in the primitive cell, in our DFT code (144 atoms): 19 s on one H200.", "HSE06 electron–phonon couplings with the band edges in our DFT code (144 atoms): 224 s on one H100.", "DD-r²SCAN in our DFT code: both charges' relaxations, the points of both curves, and the searches for lower electronic states (144 atoms): 425 s on one H100.", "DD-r²SCAN relaxation of the perfect supercell, and band edges in the primitive cell, in our DFT code (144 atoms): 17 s on one H200.", "HISS in our DFT code: both charges' relaxations, the points of both curves, and the searches for lower electronic states (144 atoms): 412 s on one H100.", "HISS relaxation of the perfect supercell, and band edges in the primitive cell, in our DFT code (144 atoms): 49 s on one H200.", "r²SCAN in our DFT code: both charges' relaxations, the points of both curves, and the searches for lower electronic states (144 atoms): 1,732 s on 32 vCPUs (AMD EPYC 9755).", "r²SCAN relaxation of the perfect supercell, and band edges in the primitive cell, in our DFT code (144 atoms): 20 s on 32 vCPUs (AMD EPYC)."]}